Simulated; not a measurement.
{"formula": "MnNi6Pt12", "space_group": "R-3", "property": "magnetic ground state among collinear orders", "method": {"name": "r²SCAN", "program": "dft", "known_error": "On metals of V to Ni other than oxides and halides in our tests, it told rightly whether a magnet has a net moment or is an antiferromagnet in 82 of 96, made strong magnets' net moments 14% too large on average, and gave moments to 13 of 22 that have no magnetic order. Its competing phases and elements may have used any of our builds. Put on one zero, their energies agreed within 0.13 meV per atom in nine of ten, but about one magnetic run in fifty ended in another state."}, "notes": ["The moments are spins alone, and a site's is that within a sphere whose radius is about 0.4 of its atom's shortest bond.", "A label such as Pt1 counts that element's sites, in the structure's order.", "The values with spin–orbit coupling rest on a further run, with no atom moved and the spins started along c. All the others leave it out.", "Moments that are too large can reverse the polarisation's sign, as they do in iron.", "In our tests r²SCAN made most magnetic metals' net moments too large, a few by over half. A weak moment can be several times too large, and even a large one may not be real."], "caution": "Some of these results are doubtful; see the notes after them.", "structure": {"cell": {"a": 11.775, "c": 6.631}, "sites": [["Mn", "3a", 0, 0, 0], ["Ni", "18f", 0.0354, 0.2842, 0.3262], ["Pt", "18f", 0.012, 0.1402, 0.665], ["Pt", "18f", 0.0656, 0.5583, 0.6727]], "relaxed_in": "r²SCAN", "starting_structure": "a calculated one from the Alexandria database"}, "values": {"magnetic_order": "ferromagnetic", "kind_of_order_is_decided_in_this_method": true, "net_moment_μB_per_formula_unit": 13.56, "magnetisation_T": 0.6, "site_moments_μB": {"Mn": 3.95, "Ni": 1.03, "Pt1": 0.31, "Pt2": 0.36}, "spin_polarisation_at_fermi_level_percent": -41, "with_spin_orbit": {"sizes_of_spin_moments_μB": {"Mn": 3.93, "Ni": 0.98, "Pt": 0.29}, "net_spin_moment_μB_per_formula_unit": 12.8}, "without_it_on_the_same_k_points": {"sizes_of_spin_moments_μB": {"Mn": 3.95, "Ni": 1.02, "Pt": 0.32}, "net_spin_moment_μB_per_formula_unit": 13.44}, "list_of_orders": [{"order": "parallel spins", "energy_meV_per_magnetic_atom": 0}, {"order": "spins opposed in half of the Mn–Mn pairs at 6.63 Å and 1/6 at 7.15 Å", "energy_meV_per_magnetic_atom": 24}, {"order": "parallel spins on Mn with Ni opposed", "energy_meV_per_magnetic_atom": 36}, {"order": "spins opposed in all of the Mn–Mn pairs at 6.63 Å and 1/3 at 7.15 Å", "energy_meV_per_magnetic_atom": 48}]}, "ground_state": {"method": "r²SCAN", "program": "dft", "energy_above_hull_meV_per_atom": 50}, "notes_on_the_results": {"notes": ["By their coarse meshes of k-points, the list's energies can be several meV off.", "The polarisation is averaged over about 0.1 eV, and is negative since it favours the minority spin.", "This is the lowest state found from six collinear starts. The list's distances and energies, per Mn or Ni atom, are from rougher runs with fewer k-points, on the structure relaxed from parallel spins. With the two compared states relaxed and with the full k-points, the best other state of short period (spins opposed in all of the pairs at 6.63 Å and 1/3 at 7.15 Å) lies 39 meV per Mn or Ni atom higher. An order that turns over less often, as with two layers up and two down, or unevenly, as with one spin in four, lies closer to parallel spins, at +18.1 meV per Mn or Ni atom with the full k-points, but isn't counted as the best other state. The list leaves out further states, from +59 up."]}}